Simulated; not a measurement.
{"formula": "Ba2InO3F", "space_group": "P4/nmm", "property": "phonon spectrum", "method": {"name": "harmonic phonons by finite displacements in r²SCAN", "program": "The DFT code for the forces and phonopy 4.13 for the interpolation, with our own scripts for the force constants and sums", "known_error": "In our tests of r²SCAN on insulators without moments, the highest optical frequency at Γ, without any longitudinal shift, was typically 1.3% from the measured one (91 crystals) and the entropy at 298 K 1.2% (62), with nine in ten within about 6 and 4%, but one soft polar mode was 30% too low."}, "notes": ["The force constants are from frozen waves at 8 distinct wavevectors, on a superlattice that is at least 11 Å across.", "The LO–TO splitting is from Born charges and ε∞ found by perturbation theory with r²SCAN.", "The optical frequencies at Γ are without the shift of the longitudinal modes.", "The sums over the modes are given whether or not the crystal survives to each temperature, and leave out anharmonicity and thermal expansion.", "An instability between the calculated wavevectors could be missed, as could a weak one to a uniform strain.", "The Debye temperature is that of a Debye spectrum with the same mean frequency, and can lie far from the usual one, which rests on the sound waves.", "The dispersion's lines are in the reciprocal axes of the conventional cell, and run from Γ up to the wave that doubles the primitive cell. A point with * is interpolated, which is least sure for the lowest branches, and can make a real mode imaginary. At ζ = 0 the longitudinal modes have their shift for that direction.", "The remaining notes are on the crystal's structure and ground state.", "The gap in r²SCAN is typically 20 to 30% too narrow, by our tests."], "values": {"has_imaginary_modes": false, "highest_frequency_cm-1": 675, "optical_frequencies_at_gamma_cm-1": [42, 42, 68, 68, 75, 75, 100, 100, 100, 100, 108, 108, 124, 124, 135, 142, 142, 149, 158, 162, 162, 182, 182, 211, 212, 223, 225, 260, 260, 260, 260, 356, 407, 533, 561, 583, 583, 583, 583], "highest_longitudinal_frequency_at_gamma_cm-1": 633, "frequencies_at_zone_boundary_cm-1": {"Z": [22, 22, 32, 32, 46, 64, 70, 70, 74, 74, 101, 101, 105, 105, 129, 129, 132, 137, 137, 143, 145, 160, 163, 163, 182, 182, 211, 212, 225, 260, 260, 260, 260, 311, 409, 409, 533, 583, 583, 583, 583, 598], "M": [44, 44, 73, 73, 73, 73, 82, 82, 94, 94, 118, 118, 119, 119, 127, 127, 146, 146, 148, 148, 160, 160, 167, 167, 210, 210, 250, 250, 261, 261, 269, 269, 272, 272, 396, 396, 405, 405, 489, 489, 675, 675], "A": [59, 59, 63, 63, 73, 73, 82, 82, 93, 93, 120, 120, 121, 121, 124, 124, 145, 145, 148, 148, 163, 163, 165, 165, 209, 209, 250, 250, 260, 260, 268, 268, 272, 272, 395, 395, 405, 405, 489, 489, 675, 675], "X": [64, 64, 70, 70, 77, 77, 82, 82, 99, 99, 106, 106, 108, 108, 124, 124, 143, 143, 159, 159, 189, 189, 196, 196, 200, 200, 242, 242, 264, 264, 280, 280, 325, 325, 367, 367, 494, 494, 584, 584, 626, 626], "R": [70, 70, 70, 70, 77, 77, 80, 80, 91, 91, 104, 104, 108, 108, 137, 137, 143, 143, 153, 153, 185, 185, 196, 196, 204, 204, 242, 242, 264, 264, 280, 280, 326, 326, 366, 366, 494, 494, 584, 584, 626, 626]}, "dispersion_cm-1": {"(ζ, 0, 0)": {"ζ = 0": [0, 0, 0, 42, 42, 68, 70, 75, 75, 100, 100, 100, 107, 107, 118, 124, 135, 141, 142, 142, 149, 158, 162, 182, 182, 184, 211, 212, 223, 225, 260, 260, 260, 355, 378, 407, 533, 561, 583, 583, 583, 633], "ζ = 1/4*": [47, 50, 60, 65, 68, 69, 74, 80, 86, 92, 101, 107, 108, 113, 117, 125, 131, 144, 145, 158, 164, 172, 188, 192, 195, 205, 212, 214, 244, 245, 268, 269, 307, 351, 368, 375, 509, 514, 583, 583, 624, 629], "ζ = 1/2": [64, 64, 70, 70, 77, 77, 82, 82, 99, 99, 106, 106, 108, 108, 124, 124, 143, 143, 159, 159, 189, 189, 196, 196, 200, 200, 242, 242, 264, 264, 280, 280, 325, 325, 367, 367, 494, 494, 584, 584, 626, 626]}, "(ζ, ζ, 0)": {"ζ = 0": [0, 0, 0, 42, 42, 68, 70, 75, 75, 100, 100, 100, 107, 107, 118, 124, 135, 141, 142, 142, 149, 158, 162, 182, 182, 184, 211, 212, 223, 225, 260, 260, 260, 355, 378, 407, 533, 561, 583, 583, 583, 633], "ζ = 1/4": [52, 58, 59, 68, 73, 75, 80, 84, 85, 97, 101, 110, 114, 114, 119, 131, 138, 145, 146, 160, 166, 185, 193, 195, 207, 213, 233, 235, 237, 237, 245, 249, 306, 339, 368, 388, 500, 505, 518, 518, 659, 660], "ζ = 1/2": [44, 44, 73, 73, 73, 73, 82, 82, 94, 94, 118, 118, 119, 119, 127, 127, 146, 146, 148, 148, 160, 160, 167, 167, 210, 210, 250, 250, 261, 261, 269, 269, 272, 272, 396, 396, 405, 405, 489, 489, 675, 675]}, "(0, 0, ζ)": {"ζ = 0": [0, 0, 0, 42, 42, 68, 68, 75, 75, 100, 100, 100, 107, 107, 111, 124, 124, 135, 142, 142, 158, 160, 162, 162, 182, 182, 211, 212, 225, 260, 260, 260, 260, 311, 407, 410, 533, 583, 583, 583, 583, 598], "ζ = 1/4*": [13, 13, 27, 38, 38, 69, 69, 75, 75, 82, 100, 100, 106, 106, 125, 126, 126, 136, 140, 140, 154, 160, 163, 163, 182, 182, 211, 212, 225, 260, 260, 260, 260, 311, 408, 410, 533, 583, 583, 583, 583, 598], "ζ = 1/2": [22, 22, 32, 32, 46, 64, 70, 70, 74, 74, 101, 101, 105, 105, 129, 129, 132, 137, 137, 143, 145, 160, 163, 163, 182, 182, 211, 212, 225, 260, 260, 260, 260, 311, 409, 409, 533, 583, 583, 583, 583, 598]}}, "density_of_states": {"bin_width_cm-1": 40, "percent_of_modes": [1, 16, 18, 14, 10, 9, 10, 3, 2, 5, 1, 1, 5, 2, 2, 2, 3]}, "mean_frequency_cm-1": 223, "mean_frequency_by_element_cm-1": {"Ba": 101, "In": 184, "O": 340, "F": 155}, "debye_temperature_of_the_mean_frequency_K": 428, "widest_gap_cm-1": 0, "zero_point_energy_meV_per_atom": 41.5, "vibrational_free_energy_meV_per_atom": {"50 K": 41, "100 K": 37, "200 K": 20, "298 K": -8, "600 K": -133, "1000 K": -356}, "vibrational_entropy_J_per_K_mol_atoms": {"50 K": 3.6, "100 K": 10.8, "200 K": 22.5, "298 K": 30.9, "600 K": 47.1, "1000 K": 59.6}, "isochoric_heat_capacity_J_per_K_mol_atoms": {"50 K": 7.0, "100 K": 13.8, "200 K": 19.7, "298 K": 22.0, "600 K": 24.1, "1000 K": 24.6}, "isochoric_specific_heat_at_298_K_J_per_g_K": 0.338, "mean_on_site_force_constant_N_per_m": {"Ba": 101, "In": 301, "O": 137, "F": 32}, "rms_displacement_along_one_axis_at_298_K_Å": {"Ba": 0.092, "In": 0.074, "O": 0.115, "F": 0.163}, "rms_displacement_along_one_axis_at_0_K_Å": {"Ba": 0.038, "In": 0.033, "O": 0.066, "F": 0.082}, "rms_displacement_by_axis_at_298_K_Å": {"Ba": {"c": 0.081, "perpendicular to c": 0.097}, "In": {"c": 0.087, "perpendicular to c": 0.067}, "O": {"c": 0.123, "perpendicular to c": 0.111}, "F": {"c": 0.117, "perpendicular to c": 0.181}}}, "structure": {"origin_choice": 2, "cell": {"a": 4.178, "c": 13.923}, "sites": [["Ba", "2c", 0.25, 0.25, 0.1021], ["Ba", "2c", 0.25, 0.25, 0.3801], ["In", "2c", 0.25, 0.25, 0.7663], ["O", "2c", 0.25, 0.25, 0.9179], ["O", "4f", 0.75, 0.25, 0.2591], ["F", "2c", 0.25, 0.25, 0.5743]], "relaxed_in": "r²SCAN", "starting_structure": "a calculated one from the Materials Project"}, "ground_state": {"method": "r²SCAN", "program": "dft", "energy_above_hull_meV_per_atom": 0, "magnetic_order": "none"}, "notes_on_the_results": {"notes": ["The zone's boundary is listed only where a wave doubles the cell. The softest mode there has 63% of its kinetic energy on Ba, 25% on In and 10% on O, and moves the atoms mostly perpendicular to c. Ba moves furthest.", "The spectrum has no gap wider than 6 cm⁻¹."]}, "run_times": {"this_property": ["r²SCAN single point (14 atoms, 128 k-points): 16 s on 4 vCPUs (AMD EPYC).", "r²SCAN single point, 54 runs: from 11 s (14 atoms, 128 k-points) to 58 s (56 atoms, 32 k-points) on 16 vCPUs (AMD EPYC), summing to 25 min.", "r²SCAN DFPT permittivity and Born charges with their ground state (14 atoms, 36 k-points, further k-points of its own for the field's response): 9 s on 16 vCPUs (AMD EPYC).", "phonopy, phonon spectrum and thermal properties from given force constants (14 atoms): 3 s on 4 vCPUs (AMD EPYC).", "phonopy, phonon density of states from given force constants (14 atoms): 3 s on 4 vCPUs (AMD EPYC).", "phonopy, phonon dispersion from given force constants (14 atoms): 2 s on 4 vCPUs (AMD EPYC).", "Together these used 6.9 vCPU-hours."]}}